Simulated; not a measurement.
{"material": "amorphous HfO₂", "defect": "interstitial Li", "method": "These results are calculated by density functional theory, in the hybrid HSE06 unless a key names another functional. The film is modelled by 6 periodic cells, with no surface, which were chosen from 12 for a low energy and a wide gap. First the learned potential PET-MAD-S 1.6 quenched them from the melt at about 70 K/ps, with springs to keep hot anions from pairing. r²SCAN then aged each by keeping whichever of over 100 local disturbances lowered it, and r²SCAN+rVV10 relaxed it to zero stress. Plain r²SCAN then relaxed its atoms once more. Each site is a random hollow of a cell. The film only relaxes about the defect, and isn't melted or annealed with it, so an impurity that was there during growth may be bonded otherwise. The search can move the defect by a bond or more, and to another place at each charge. Our plane-wave PAW DFT code relaxed each charge at fixed volume and spin, first in r²SCAN (500 eV) from distorted starts and from the neighbouring charges' structures, and then in HSE06 (450 eV) from the best of those, at Γ. Spin–orbit coupling and zero-point motion are left out. Charged cells have Kumagai and Oba's correction, and vertical levels that of Gake et al., both in our own code, with the film's dielectric constants from perturbation theory in r²SCAN, at Γ in one to three of its cells.", "known_error": "In our tests, mostly on vacancies, H and main-group guests in oxides and nitrides, a site's thermodynamic level in HSE06 moved by 0.05 eV in VASP at the same structures (root mean square), by 0.2 in a cell four times as large, and by 0.2 with 60% more starts, which moved a mean of six sites by 0.1. Most hardly moved, and a few by 1 eV or more. Those starts moved HSE06's vertical levels by 0.4 eV, and formation energies in both HSE06 and r²SCAN by 0.2, apart from two sites in Si₃N₄. Where we compared them, HSE06's gaps of such cells lay from about 1.5 eV under measured ones (SiO₂ and AlN) to about 1 over (Nb₂O₅), so whether a level near an edge is in a real film's gap isn't settled.", "check_against_measurements": "In HSE06, eleven vertical levels in amorphous oxides were 0.9 eV from measured absorption, photoemission and detrapping energies (root mean square), which misses our bar of 0.6, though an absorption also has the attraction that these leave out. The error in a change was 1.2 eV, against 2.1 for predicting none. HSE06's thermodynamic levels in two silicate glasses failed against redox potentials in melts: under 80% of pairs were in order, and changes were worse than predicting none. A melt compensates each charge and these cells don't, and the errors follow the defect's charge, by about 1 eV for each unit.", "definitions": "A level is the Fermi level at which two relaxed charges are equal in energy, whatever barrier lies between them. A vertical level keeps the atoms of its first charge, and has no attraction between electron and hole. Each method's edges are its own highest filled and lowest empty levels of the same cell with nothing added. They can be tail states, and they and the film's own traps can lie on the miscoordinated atoms that a fast quench leaves. U is the level at which a charge gains an electron less that at which it loses one. It is given only at sites where every carrier is on or beside the defect, and the spin on the Li changes in both steps with no bond between anions made or broken, so its mean needn't be the difference of the mean levels. A carrier counts as spread if under about half of it lies in a sphere of 15 atoms' volume. So small a cell can't hold a shallow, hydrogen-like state. A state with no unpaired electron is spin-restricted. Each method has its own state of each charge, which is the lowest that it found, except that one with a spread carrier has to be 0.7 eV lower to count, and one with a carrier trapped elsewhere 0.5 eV. Charges that weren't tried can be lower, as the film itself can trap further carriers. A bond is any contact within 0.45 Å of the covalent radii's sum that no third atom bridges at over 80°. Formation energies have the Fermi level at the method's own valence edge, and exchange atoms with bcc Li. They leave out what the glass itself gained, where undoing the defect shows a gain. If the Li held all the change, its formal valence would be the charge. An atom's spin or share is that in its Voronoi cell.", "charges_tried": ["+1", "0"], "site": "1 of 6", "place_angstrom": [6.29, 2.26, 7.6], "the_host_cells_atoms_by_number_of_bonds_in_r2scan": {"Hf": {"6": 14, "7": 14, "8": 8}, "O": {"2": 1, "3": 41, "4": 29, "5": 1}}, "structure_before_relaxing_made_from_the_r2scan_host": {"lattice_angstrom": [[10.566, 0.143, -0.157], [0.142, 10.863, -0.103], [-0.16, -0.101, 11.085]], "positions_angstrom": {"Hf1": [2.83, 9.88, 4.2], "Hf2": [1.1, 7.46, 5.82], "Hf3": [1.39, 3.92, 6.67], "Hf4": [3.85, 0.9, 6.82], "Hf5": [7.63, 8.93, 0.02], "Hf6": [0.51, 0.97, 2.54], "Hf7": [5.43, 5.91, 0.82], "Hf8": [6.88, 2.79, 9.57], "Hf9": [0.2, 3.37, 9.79], "Hf10": [7.76, 5.95, 9.0], "Hf11": [4.7, 8.28, 9.58], "Hf12": [6.27, 1.46, 5.02], "Hf13": [2.4, 4.17, 1.29], "Hf14": [4.3, 10.54, 1.34], "Hf15": [9.91, 8.02, 3.05], "Hf16": [9.15, 10.54, 5.29], "Hf17": [3.37, 2.3, 9.87], "Hf18": [4.66, 7.24, 6.59], "Hf19": [7.89, 0.35, 2.36], "Hf20": [9.37, 0.56, 10.02], "Hf21": [6.86, 10.21, 8.13], "Hf22": [10.09, 8.23, 8.78], "Hf23": [8.76, 3.55, 6.16], "Hf24": [6.33, 8.5, 3.11], "Hf25": [0.06, 4.59, 3.46], "Hf26": [2.98, 2.38, 4.25], "Hf27": [1.3, 10.69, 7.79], "Hf28": [5.25, 2.62, 1.64], "Hf29": [8.43, 3.65, 1.19], "Hf30": [0.07, 6.25, 0.44], "Hf31": [7.87, 7.48, 5.91], "Hf32": [2.57, 5.91, 9.0], "Hf33": [5.49, 4.24, 6.86], "Hf34": [1.37, 9.25, 11.39], "Hf35": [6.95, 5.21, 3.91], "Hf36": [3.57, 5.76, 3.68], "O37": [3.37, 9.23, 10.92], "O38": [9.57, 8.49, 5.09], "O39": [4.22, 0.54, 4.81], "O40": [8.63, 4.25, 3.15], "O41": [2.27, 2.12, 6.36], "O42": [9.65, 5.28, 9.69], "O43": [1.65, 5.54, 2.61], "O44": [7.63, 1.1, 8.89], "O45": [7.4, 4.0, 7.93], "O46": [3.64, 5.94, 1.58], "O47": [0.39, 12.24, 8.94], "O48": [6.81, 3.52, 5.24], "O49": [5.11, 5.43, 5.17], "O50": [10.19, 3.73, 7.6], "O51": [8.99, 2.66, 10.37], "O52": [10.46, 3.65, 5.08], "O53": [4.62, 2.68, 5.79], "O54": [3.1, 7.26, 5.18], "O55": [4.35, 1.15, 11.2], "O56": [5.33, 8.9, 7.7], "O57": [0.48, 11.11, 0.58], "O58": [2.15, -0.59, 2.12], "O59": [1.9, 2.61, -0.04], "O60": [2.14, 3.74, 8.69], "O61": [1.23, 8.68, 4.12], "O62": [7.28, 10.46, 4.15], "O63": [7.04, 4.73, 10.56], "O64": [3.84, 1.41, 2.5], "O65": [6.16, 7.8, 1.01], "O66": [2.97, 0.69, 8.67], "O67": [1.38, 2.88, 2.81], "O68": [6.01, 9.84, 10.01], "O69": [10.43, 4.32, 0.96], "O70": [8.49, 10.78, 0.35], "O71": [8.93, 7.05, 7.67], "O72": [0.64, 8.7, 7.35], "O73": [0.51, 8.13, 1.46], "O74": [8.61, 9.6, 9.19], "O75": [5.5, 6.5, 3.01], "O76": [8.98, 7.48, 10.52], "O77": [10.68, 6.4, 4.44], "O78": [6.57, 1.85, 3.04], "O79": [4.28, 3.85, 0.23], "O80": [2.4, 4.37, 4.91], "O81": [1.57, 5.08, 10.73], "O82": [3.95, 5.31, 7.51], "O83": [3.97, 3.81, 2.96], "O84": [7.83, 7.12, 3.82], "O85": [8.25, 5.44, 5.61], "O86": [5.99, 8.08, 5.23], "O87": [9.84, 10.76, 3.3], "O88": [0.06, 11.17, 6.43], "O89": [6.11, -0.6, 1.78], "O90": [9.62, 6.34, 2.04], "O91": [6.39, 6.3, 7.3], "O92": [4.21, 6.37, 10.19], "O93": [3.28, 7.69, 8.19], "O94": [6.61, 7.43, 9.67], "O95": [6.91, 2.36, 0.45], "O96": [5.85, 0.65, 6.95], "O97": [9.22, 1.97, 2.02], "O98": [1.09, 7.4, 10.07], "O99": [8.2, 1.56, 5.74], "O100": [6.47, 4.42, 1.95], "O101": [8.0, 9.49, 6.66], "O102": [0.52, 9.84, 9.56], "O103": [8.29, 8.94, 2.13], "O104": [1.32, 5.94, 7.26], "O105": [1.69, 0.76, 4.18], "O106": [2.78, 10.13, 6.31], "O107": [4.37, 9.18, 3.05], "O108": [5.03, 2.86, 8.65], "Li109": [6.29, 2.26, 7.6]}}, "gap_in_hse06_ev": 5.63, "gap_in_r2scan_ev": 4.49, "levels": [{"charges": "+1/0", "above_valence_edge_in_hse06_ev": 4.99, "below_conduction_edge_in_hse06_ev": 0.65, "above_valence_edge_in_r2scan_ev": 4.12, "notes_on_hse06": ["Here a carrier lies mainly on the film's atoms beyond the defect's first neighbours at charge 0, in a trap that the film has anyway or that the defect made."]}], "states_in_hse06": [{"charge": "+1", "unpaired_electrons": 0, "lowest_of_the_charges_tried_at_fermi_levels": "below 4.99 eV", "formation_energy_in_r2scan_ev": -4.09, "correction_included_in_hse06_ev": 0.15, "bonds_of_the_added_Li": "O at 1.84, O at 1.87, O at 2.01, O at 2.14, O at 2.24 Å", "unpaired_electrons_tried_in_either_method": [0], "starts": {"HSE06": 1, "r²SCAN": 8}, "largest_force_ev_per_angstrom": 0.014, "relaxed_positions_of_atoms_that_moved_over_0.15_angstrom": {"Hf23": [8.73, 3.67, 6.05], "O44": [7.78, 1.12, 8.79], "O50": [10.13, 3.56, 7.55], "Li109": [9.54, 1.64, 7.52]}}, {"charge": "0", "unpaired_electrons": 1, "carriers": "some trapped elsewhere in the film", "lowest_of_the_charges_tried_at_fermi_levels": "above 4.99 eV", "formation_energy_in_r2scan_ev": 0.03, "bonds_of_the_added_Li": "O at 1.83, O at 1.88, O at 2.00, O at 2.19, O at 2.20 Å", "atoms_with_most_spin": [{"atom": "Hf26", "spin": 0.26, "from_the_added_atom_angstrom": 5.5, "bonds": "O at 2.14, O at 2.16, O at 2.17, O at 2.20, O at 2.25, O at 2.25, O at 2.31, O at 2.34 Å"}, {"atom": "Hf12", "spin": 0.21, "from_the_added_atom_angstrom": 4.2, "bonds": "O at 2.07, O at 2.14, O at 2.18, O at 2.20, O at 2.20, O at 2.21, O at 2.23 Å"}], "unpaired_electrons_tried_in_either_method": [1], "starts": {"HSE06": 2, "r²SCAN": 21}, "largest_force_ev_per_angstrom": 0.031, "relaxed_positions_of_atoms_that_moved_over_0.15_angstrom": {"Hf23": [8.72, 3.65, 6.03], "O44": [7.79, 1.13, 8.78], "O50": [10.13, 3.55, 7.53], "O53": [4.6, 2.68, 5.94], "O88": [-0.02, 11.1, 6.58], "Li109": [9.53, 1.65, 7.53]}}]}